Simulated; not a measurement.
{"formula": "Sr3La2PuTe6", "space_group": "C2/m", "property": "Bader charges", "method": {"name": "r²SCAN+rVV10, with Bader's analysis of the density", "program": "our DFT code", "known_error": "In our tests on over 100 crystals, our DFT code's and VASP's mean charges of an element differed by 0.01 e in the median, and by about 0.3 e at most, in perchlorates, where our DFT code's match a calculation with all the electrons."}, "notes": ["A Bader charge is not an oxidation state: in a salt it's usually smaller, and in an alloy it also counts how the atoms share the space.", "Our own script averages the atoms' charges, and gives any maximum of the density on a bond between two like atoms of a non-metal or metalloid to those atoms.", "Electrons between the atoms, as in an electride, count as an atom's unless the density has a maximum there.", "The values leave out spin–orbit coupling.", "The remaining notes are on the crystal's structure and ground state.", "A partly filled 5f shell has several states in r²SCAN, and a calculation can end in one that is up to 0.1 eV per atom above the lowest, with another gap and another ranking of the magnetic orders. In our tests, r²SCAN's volumes for metals with moments on plutonium ran from 6% too small to 10% too large.", "The ground state's moments on plutonium are the spins alone, without the orbital moments that spin–orbit coupling brings. The real moments on plutonium, and their order, may be quite different, and in many such metals they vanish.", "DFT can miss strong correlation in the 5f bands of plutonium, so the real states at the Fermi level may be quite different.", "r²SCAN+rVV10 can give a metal moments that are too large, or that the real one lacks, and can choose the wrong order."], "values": {"mean_charges_e": {"Sr": 1.42, "La": 1.58, "Pu": 1.37, "Te": -1.46}, "mean_basin_volumes_Å3": {"Sr": 20.3, "La": 24.9, "Pu": 25.2, "Te": 47.0}}, "structure": {"cell": {"a": 20.202, "b": 4.59, "c": 9.295, "beta": 104.11}, "sites": [["Sr", "2a", 0, 0, 0], ["Sr", "4i", 0.3331, 0, 0.6651], ["La", "4i", 0.3332, 0, 0.1647], ["Pu", "2c", 0, 0, 0.5], ["Te", "4i", 0.1644, 0, 0.5859], ["Te", "4i", 0.1673, 0, 0.0831], ["Te", "4i", 0.499, 0, 0.2559]], "relaxed_in": "r²SCAN+rVV10", "starting_structure": "a calculated one from the Alexandria database"}, "ground_state": {"method": "r²SCAN+rVV10", "program": "our DFT code", "energy_above_hull_meV_per_atom": 38, "magnetic_order": "antiferromagnetic"}, "run_times": {"this_property": ["Our DFT code, r²SCAN+rVV10 single point with Bader charges, with its SCF unconverged (24 atoms, 135 k-points, spin-polarised): 11 min on 16 vCPUs (Intel Xeon).", "Our DFT code, r²SCAN+rVV10 single point with Bader charges (24 atoms, 135 k-points, spin-polarised): 22 min on 32 vCPUs (Intel Xeon).", "Together these used 15 vCPU-hours."]}}